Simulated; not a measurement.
{"formula": "Ca2Zn3Ga4Sn", "space_group": "P-4m2", "property": "optical response and colour of a metal", "method": {"name": "r²SCAN", "program": "dft", "known_error": "In our tests on 21 metals, its reflectance near 633 nm missed the measured one by 4 percentage points in the median, but by 19 to 28 in copper, TiN and AuAl₂, and in an earlier test by 38 in VN."}, "notes": ["The spectrum is that of independent particles, without local fields or spin–orbit coupling. The free electrons' damping isn't calculated, but taken as 0.1 eV. The transitions between bands are smeared by 0.1 eV, and their lifetimes, which would smooth peaks and dips, are left out.", "A reflectance is a flat surface's at normal incidence, and the colour is that of its mirror reflection in daylight. They and ε are means over polarisations. The film is free-standing and has that mean ε, and the sunlight is AM1.5G. The sphere is far smaller than the wavelength, and a value for a range is a mean over photon energy.", "The lowest plasmon is taken as the first energy at which ε₁ rises through zero with an ε₂ under 2, or under 5 if that zero is sharp. The strongest peak of energy loss can lie far higher. Over 8 eV ε₁ often grazes zero, so the plasmon can be many eV wide, and another zero could have counted. Its energy hasn't been tested against measurement.", "The remaining notes are on the crystal's structure and ground state.", "r²SCAN puts grey tin, the reference for Sn, about 0.1 eV per atom too far below white tin, the metal (against the real difference in Mehl et al., arXiv:2010.07168). So a metal's formation energy can be about 0.1 eV too high for each Sn atom, as our fit to measured intermetallics also finds, with a wide scatter. That changes its energy above the hull only where elemental Sn is a competing phase."], "values": {"unscreened_plasma_energy_of_free_electrons_eV": 5.08, "least_unscreened_plasma_energy_over_polarisations_eV": 2.21, "polarisation_of_plasmon_and_onset": "across c", "lowest_plasmon_eV": 13.08, "interband_onset_eV": null, "reflectance_percent": {"450 nm": 63, "550 nm": 58, "633 nm": 56, "650 nm": 56}, "permittivity_at_633_nm": {"ε1": 4.3, "ε2": 27}, "interband_ε2": {"0.5 eV": 33, "0.75 eV": 24, "1 eV": 19, "1.25 eV": 19, "1.5 eV": 26, "2 eV": 27, "3 eV": 22, "5 eV": 5.7}, "colour_CIELAB": {"L*": 81, "a*": 0, "b*": -4, "C*": 4}, "sunlight_absorbed_by_an_opaque_piece_percent": 38, "daylight_through_a_10_nm_film_percent": 15, "width_of_hyperbolic_range_eV": 0.25, "absorption_of_a_small_sphere_in_water_um2_per_um3": {"400 to 700 nm": 9.5, "700 to 1350 nm": 5.1}, "mean_interband_ε2_from_800_to_2500_nm": 23}, "structure": {"cell": {"a": 4.222, "c": 11.211}, "sites": [["Ca", "2g", 0, 0.5, 0.2657], ["Zn", "1a", 0, 0, 0], ["Zn", "2g", 0, 0.5, 0.631], ["Ga", "1c", 0.5, 0.5, 0.5], ["Ga", "1d", 0, 0, 0.5], ["Ga", "2g", 0, 0.5, 0.8483], ["Sn", "1b", 0.5, 0.5, 0]], "relaxed_in": "r²SCAN", "starting_structure": "a calculated one from the Alexandria database"}, "ground_state": {"method": "r²SCAN", "program": "dft", "energy_above_hull_meV_per_atom": 51, "magnetic_order": "none"}, "notes_on_the_results": {"notes": ["The free electrons' plasma energy is 5.08 eV (6.0 across c and 2.2 along c). The plasmon is given for light polarised across c, where the crystal conducts best. That polarisation's ε₁ first rises through zero at 1.37 eV, but with an ε₂ of 15 that is too damped to count as a plasmon. The lowest zero that is sharp, or has little loss, is the plasmon at 13.08 eV.", "Up to 8 eV, the mean ε₂ of the transitions between bands has a local peak of 29 at 2.4 eV. For light polarised across c, the ε₂ of the transitions between bands is already over 1 at 0.3 eV, the lowest energy that is looked at, so no onset is given. A clear window, in which it stays under 1 just above the plasmon, is looked for only where the plasmon lies under 5 eV.", "At 633 nm, depending on the polarisation, it reflects 54% across c and 59% along c, a contrast of 4 points by the unrounded values.", "Between 0.5 and 5 eV, a small sphere of it in water absorbs with its most prominent peak at 1.32 eV, where its cross-section for each volume is 7.0 μm² per μm³ and ε is −2.7 + 15i for the polarisation that absorbs most. By 5 eV that cross-section has risen further, to 77. The sphere's plasmon needs ε₁ near −3.5 and a small ε₂.", "From 0.84 eV to 1.09 eV the crystal is hyperbolic: ε₁ is negative for one polarisation and positive for another, and in both larger in size than ε₂. The loss matters least at 0.92 eV, where ε is −32 + 24i across c and 26 + 20i along c. Its lower end is set by the positive ε₁, and just beyond it ε is 20 + 21i along c. Its upper end is set by the negative ε₁, and just beyond it ε is −17 + 17i across c."]}, "run_times": {"this_property": ["r²SCAN single point with independent-particle optics (10 atoms, 300 k-points, 75-point k-mesh for the optics, 130 bands, k·p interpolation between the k-points): 67 s on 4 vCPUs (AMD EPYC)."]}}